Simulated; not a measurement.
{"material": "amorphous Ge₄₃As₁₇Se₄₀", "nominal_atomic_percent": {"As": 17.0, "Ge": 43.0, "Se": 40.0}, "how_its_cells_were_made": "A learned potential (a NEP) cooled 6 melts of about 100 atoms (starting temperature 1200 K) at 0.7 K/ps, under 0.3 GPa, and another, PET-MAD, annealed them. VASP, in r²SCAN+rVV10 without spin, then relaxed each glass's atoms and volume at 0 K. The melts were cooled under a load, which was chosen to bring six trial glasses near their measured densities. So fast a quench leaves more disorder than a real glass has, and the composition may really crystallise or unmix.", "cells": 6, "density": {"method": "The volume that VASP's r²SCAN+rVV10 gave after the learned potential's quench.", "known_error": "It was about 4% under the measured density in 32 chalcogenide glasses and films.", "g_per_cm3": 4.72}, "thermal_conductivity": {"method": "Calculated by the harmonic theory of Allen and Feldman, in r²SCAN+rVV10 without spin, by our plane-wave PAW DFT code. That relaxed each cell's atoms again at its volume, to 0.003 eV/Å, and found its force constants by perturbation theory, at 300 eV and Γ. They were interpolated to 4×4×4 wavevectors, with the long-ranged forces of the Born charges. Those forces are left out in cells 2 and 3, where the filled and empty levels at that k-point, which may be a defect's, lie within 0.5 eV, and the levels there are smeared by 0.05 eV. A mode's diffusivity sums its couplings to the others by the heat flux, and we gave that sum's delta function a Gaussian's standard deviation of 0.44 to 0.46 meV, which is four spacings of the lower half of the modes. The modes have Bose–Einstein statistics, and the structure is frozen at every temperature. Anharmonicity, the long free paths of sound waves, any electrons' heat and a film's interfaces are left out.", "known_error": "It usually reads low, and it failed its check on changes. For about 35 chalcogenide glasses and films at room temperature, it gave a median of about 0.75 of the measured value, and 0.6 to 1.15 for eight in ten. Most bulk selenides read about 0.7, as did Ge₂Sb₂Te₅, the best-measured film, while one laboratory's films and two Te-rich glasses mostly read high. It followed the changes among bulk Ge–Ga–Se glasses, but among like tellurides it did worse than assuming none. Other temperatures are unchecked, and many such glasses soften or crystallise below 600 K.", "numerical_tests": "In tests on about ten chalcogenide cells, another k-point moved the value at 300 K by up to 4%, and the recommended 500 eV by about 1% at most. Leaving out the Born charges' forces lowered it by 2 to 6%. VASP's force constants, with our own sum, gave 7% more in one cell. Twice the atoms moved GeSe₂'s by −1 ± 3%.", "cautions": ["Some of these results are doubtful; see the notes after them."], "at_300_k_w_per_m_k": 0.194, "its_standard_error_over_the_cells": 0.004, "by_cell_at_300_k_w_per_m_k": {"1": 0.2, "2": 0.186, "3": 0.202, "4": 0.199, "5": 0.202, "6": 0.177}, "thermal_diffusivity_at_300_k_mm2_per_s": 0.132, "by_temperature_w_per_m_k": {"100 K": 0.171, "150 K": 0.184, "200 K": 0.19, "250 K": 0.193, "300 K": 0.194, "400 K": 0.196, "500 K": 0.197, "600 K": 0.197}, "notes_on_the_results": {"cautions": ["In cell 2, some interpolated modes away from Γ are imaginary, and are left out."]}}, "minimum_thermal_conductivity": {"method": "Cahill and Pohl's formula, for comparison, with the speeds of sound from Voigt's averages of VASP's r²SCAN+rVV10 elastic constants. For those a learned potential proposed how the ions follow a strain.", "known_error": "It reads high. For about 35 chalcogenides, the value at 300 K was a median 1.3 times the measured one, and 1.1 to 2.1 for eight in ten. Such cells' Young's moduli average about 14% under the measured ones, so the speeds are probably a little low.", "longitudinal_and_transverse_speeds_km_per_s": [2.89, 1.61], "at_300_k_w_per_m_k": 0.37, "at_high_temperature_w_per_m_k": 0.38}, "thermodynamics": {"method": "Our harmonic sums over the same r²SCAN+rVV10 modes of our DFT code, at constant volume.", "known_error": "They weren't checked against measurements. They leave out anharmonicity, expansion, the glass transition and the configurational entropy.", "heat_capacity_j_per_g_k": {"100 K": 0.224, "150 K": 0.271, "200 K": 0.294, "250 K": 0.306, "300 K": 0.313, "400 K": 0.32, "500 K": 0.324, "600 K": 0.325}, "vibrational_entropy_at_300_k_j_per_k_and_mole_of_atoms": 38.9, "zero_point_energy_mev_per_atom": 27.7}, "vibrations": {"method": "Our sums over the same harmonic r²SCAN+rVV10 modes and Allen–Feldman diffusivities of our DFT code, with the cells pooled. A participation ratio is 1 where all atoms share a mode's energy equally.", "known_error": "They weren't checked against measurements. In four cells of various glasses, VASP's wavenumbers agreed within about 5 cm⁻¹ (root mean square). So small a cell describes the lowest band poorly, and overstates a localised mode's participation ratio.", "columns": ["per cent of the modes", "their mean diffusivity in mm²/s", "per cent of the conductivity at 300 K", "their mean participation ratio at Γ", "per cent of the infrared intensity at Γ, by the Born charges of cells 1, 4, 5 and 6"], "by_wavenumber_per_cm": {"0 to 20": [1.0, 0.801, 6.7, 0.3, 0.1], "20 to 40": [6.0, 0.368, 17.6, 0.43, 1.1], "40 to 60": [9.1, 0.264, 19.2, 0.46, 2.5], "60 to 80": [10.7, 0.209, 17.7, 0.49, 3.4], "80 to 100": [11.0, 0.165, 14.4, 0.5, 4.8], "100 to 120": [8.1, 0.129, 8.2, 0.45, 4.9], "120 to 140": [5.1, 0.077, 3.0, 0.31, 4.7], "140 to 160": [4.0, 0.06, 1.9, 0.24, 7.4], "160 to 180": [5.7, 0.052, 2.3, 0.21, 8.9], "180 to 200": [5.9, 0.045, 2.0, 0.22, 11.2], "200 to 220": [6.7, 0.033, 1.6, 0.18, 9.4], "220 to 240": [7.0, 0.032, 1.6, 0.19, 11.1], "240 to 260": [8.2, 0.036, 2.1, 0.21, 15.0], "260 to 280": [6.2, 0.029, 1.3, 0.15, 8.7], "280 to 300": [4.1, 0.018, 0.5, 0.1, 5.0], "300 to 320": [1.0, 0.005, 0.0, 0.04, 1.9]}}, "dielectric_response": {"method": "Perturbation theory in r²SCAN+rVV10 by our DFT code, on one shifted k-point, with the ions' part from the harmonic modes at Γ. One soft mode can dominate that part in a cell, so these are medians over cells 1, 4, 5 and 6.", "known_error": "These weren't checked against measurements, and defect levels in a quenched cell's gap can inflate them. In 99 chalcogenide cells the electronic constant was a median 6% above that of a method in VASP, and the static one 9%. In cells 1, 4 and 5, the program warned that the k-points may be too few for this response.", "electronic_dielectric_constant": 12.3, "static_dielectric_constant": 19.7, "mean_born_charges_e": {"As": -0.45, "Ge": 1.93, "Se": -1.92}}, "run_times": ["r²SCAN+rVV10 relaxation, perturbation theory with a field and Allen–Feldman sums in our DFT code, 4 runs (97 to 103 atoms): 798 to 1,151 s each on 16 vCPUs (AMD EPYC, Intel Xeon).", "r²SCAN+rVV10 relaxation, perturbation theory and Allen–Feldman sums in our DFT code, 2 runs (97 to 103 atoms): 683 to 1,115 s each on 16 vCPUs (AMD EPYC)."]}